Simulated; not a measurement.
{"series": "Ta(CH3)2Cl2*, on the clean faces of conductors", "what_changes": "the face", "about": "These values are gathered from the members' own records, and the series may have further members that aren't given here. A pair of members is compared in the methods that have both. The methods disagree on it if two put it in opposite orders, each by more than any stated margin, and it's otherwise too close to tell if one is within that margin. Signs are counted likewise. A percentage is null where the mean size is within the margin. Agreement between methods doesn't show that they're right.", "quantities": [{"quantity": "the energy of Ta(solid) + 2 CH4(g) + 2 HCl(g) → Ta(CH3)2Cl2* + 2 H2(g), in eV", "methods_and_checks": ["Plane-wave PAW DFT. rev-vdW-DF2 made the structures and vibrations, from starts that learned potentials proposed, and r²SCAN+rVV10, optB88-vdW and RPBE are single points on those structures. optB88-vdW is close kin to rev-vdW-DF2, so their agreement shows little, and RPBE has no dispersion, so it binds large fragments too weakly. A star marks what is adsorbed. Each fragment is alone in its cell on a clean face, where a film that grows is crowded and rough. Energies are electronic, with no zero-point energy unless they say so. Against 9 binding energies of H, O and small molecules on Ru, Rh and Ir, derived from measurements, the mean absolute error was 0.33 eV (29% of the mean size) in rev-vdW-DF2, 0.49 (43%) in r²SCAN+rVV10, 0.33 (29%) in optB88-vdW and 0.29 (25%) in RPBE. In rev-vdW-DF2, all of them were too strong. RPBE's error is mostly that of NH₃ and two alkanes, which it binds too weakly or not at all. In rev-vdW-DF2, 7 differences between them of over 0.2 eV (0.61 on average) were 25% off, and 100% had the right sign. So rev-vdW-DF2 missed our pass mark (0.2 eV and 25%, with differences under 50% off and 85% right in sign). Trends between faces are barely tested. No measured case had a halogen, a precursor or a large ligand, or was on Mo or a compound. In all 26 whole reactions that were checked against tabulated enthalpies (of metal halides, carbonyls and RuO₄), all four methods put the way from the gaseous precursor to the film too far uphill, by a mean 1.6 to 1.9 eV a molecule (47% to 57% of the mean size). Their spread doesn't show this error, and how it's shared among the steps is unknown."], "members": [{"member": "Al₃Ta(110)", "rev-vdW-DF2": -1.9, "r²SCAN+rVV10": -2.06, "optB88-vdW": -2.08, "RPBE": -0.5}, {"member": "TaSi₂(10-12)", "note": "It moves an atom of the slab by 0.94 Å, so it doesn't simply lie on the face as that was cut. In DFT 1 of its 5 starts didn't stay whole, and the lowest of those became Ta(CH3)Cl2* + CH3*, so this minimum may be a high and short-lived one, whose energy is no guide to how strongly the face binds it.", "rev-vdW-DF2": -1.26, "r²SCAN+rVV10": -1.54, "optB88-vdW": -1.37, "RPBE": 0.28}, {"member": "ε-TaN(10-11)", "note": "In DFT 2 of its 5 starts didn't stay whole, and the lowest of those became Ta(CH3)2Cl* + Cl*, so this minimum may be a high and short-lived one, whose energy is no guide to how strongly the face binds it.", "rev-vdW-DF2": -3.41, "r²SCAN+rVV10": -3.82, "optB88-vdW": -3.62, "RPBE": -1.55}], "agreement": {"margin": 0.05, "all methods but RPBE": {"on_each_member's_sign": {"agree": 3, "disagree": 0}, "on_each_pair's_order": {"agree": 3, "disagree": 0}}, "all methods": {"on_each_member's_sign": {"agree": 2, "disagree": 1}, "on_each_pair's_order": {"agree": 3, "disagree": 0}}, "r²SCAN+rVV10 against rev-vdW-DF2": {"on_each_member's_sign": {"agree": 3, "disagree": 0}, "on_each_pair's_order": {"agree": 3, "disagree": 0}, "mean_difference": -0.283, "mean_absolute_difference_as_percent_of_the_mean_size": 12.9, "mean_absolute_difference_in_changes_between_members_as_percent_of_their_mean_size": 11.6}, "optB88-vdW against rev-vdW-DF2": {"on_each_member's_sign": {"agree": 3, "disagree": 0}, "on_each_pair's_order": {"agree": 3, "disagree": 0}, "mean_difference": -0.167, "mean_absolute_difference_as_percent_of_the_mean_size": 7.6, "mean_absolute_difference_in_changes_between_members_as_percent_of_their_mean_size": 4.7}, "RPBE against rev-vdW-DF2": {"on_each_member's_sign": {"agree": 2, "disagree": 1}, "on_each_pair's_order": {"agree": 3, "disagree": 0}, "mean_difference": 1.6, "mean_absolute_difference_as_percent_of_the_mean_size": 73.1, "mean_absolute_difference_in_changes_between_members_as_percent_of_their_mean_size": 21.4}}}]}